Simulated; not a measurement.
{"formula": "FeTiO3", "space_group": "R-3", "property": "a calculation that gave no result", "of": "relaxed structure and ground state", "method": {"name": "r²SCAN0", "program": "dft", "in_general": "The crystal is relaxed with density functional theory in a plane-wave PAW code, using r²SCAN0, a hybrid of r²SCAN with a quarter of exact exchange, with spin. DFT starts from a learned potential's guess (PET-MAD or PET-OMat) where that lies near the starting structure, and from the starting structure too where the guess goes far. A few collinear magnetic orders are tried wherever a moment survives, and the relaxation keeps the starting symmetry unless such an order lowers it. All this is at 0 K, for perfectly ordered crystals, without zero-point energy, spin–orbit coupling, a Hubbard U or long-range dispersion forces. Here r²SCAN relaxes each crystal first and searches its magnetic orders. r²SCAN0 then relaxes it again on a coarser k-mesh, and its energy is corrected to the usual mesh by the change that r²SCAN shows between the two. In HSE06, where we tested it, that leaves an error of about 2 meV per atom in an insulator, and up to 20 in a metal. Where both functionals give a crystal no moments and a gap of over 0.15 eV, and r²SCAN shows that the coarser mesh displaces its structure, that is corrected in the same way."}, "notes": ["Its times may leave out other runs that it had begun."], "structure": {"relaxed_in": null, "starting_structure": "a measured one from the Crystallography Open Database", "before_relaxation": {"space_group": "R-3", "cell": {"a": 5.088, "c": 14.091}, "sites": [["Fe", "6c", 0, 0, 0.1446], ["Ti", "6c", 0, 0, 0.3536], ["O", "18f", 0.0162, 0.373, 0.9217]]}}, "notes_on_the_results": {"notes": ["It was stopped before it finished."]}, "run_times": {"this_calculation": ["r²SCAN single point, 5 runs (10 atoms): from 3 s (6×6×6 k-mesh, light settings) to 22 s (98 k-points, spin-polarised) on 4 vCPUs (AMD EPYC), summing to 58 s.", "r²SCAN single point, 12 runs (spin-polarised): from 5 s (20 atoms, 108 k-points, light settings) to 51 s (40 atoms, 256 k-points) on 16 vCPUs, summing to 4.9 min.", "r²SCAN relaxation, with its SCF unconverged (10 atoms, 432 k-points, spin-polarised, 1 step): 39 s on 16 vCPUs (AMD EPYC).", "r²SCAN relaxation, 3 runs (spin-polarised): from 37 s (20 atoms, 108 k-points, 6 steps) to 2.2 min (10 atoms, 432 k-points, 8 steps) on 16 vCPUs (AMD EPYC), summing to 4.5 min.", "r²SCAN+U single point, 13 runs: from 3 s (10 atoms, 4×4×4 k-mesh, light settings) to 49 s (20 atoms, 32 k-points, spin-polarised, light settings) on 4 vCPUs (AMD EPYC), summing to 4.9 min.", "r²SCAN+U single point, 5 runs (spin-polarised): from 19 s (40 atoms, 16 k-points, light settings) to 14 min (40 atoms, 128 k-points) on 16 vCPUs, summing to 18 min.", "r²SCAN+U search for the lowest filling of the orbitals, 2 runs (10 atoms, 3×3×3 k-mesh, spin-polarised, light settings): 7 to 62 s each on 4 vCPUs (AMD EPYC).", "r²SCAN0 single point, 4 runs (spin-polarised): from 75 s (10 atoms, 128 k-points) to 1.9 h (20 atoms, 64 k-points) on 16 vCPUs (AMD EPYC), summing to 2.4 h.", "PBEsol+U single point, 4 runs (spin-polarised): from 3 s (10 atoms, 3×3×3 k-mesh) to 12 s (20 atoms, 16 k-points) on 4 vCPUs (AMD EPYC), summing to 25 s.", "PBEsol+U search for the lowest filling of the orbitals, 2 runs (spin-polarised, light settings): 43 s (10 atoms, 3×3×3 k-mesh) and 1.8 min (20 atoms, 16 k-points) on 4 vCPUs (AMD EPYC).", "r²SCAN0 relaxation, with its SCF unconverged (20 atoms, 64 k-points, spin-polarised): 5.5 min on 16 vCPUs (Intel Xeon).", "r²SCAN0 relaxation, unfinished (20 atoms, 64 k-points, spin-polarised): 5.0 h on 16 vCPUs (Intel Xeon).", "Together these used 128 vCPU-hours."]}}